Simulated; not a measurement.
{"formula": "Na3BP2", "space_group": "P2_1/c", "property": "point defect", "of": {"defect": "P vacancy", "site": ["P", "4e", 0.4475, 0.0605, 0.732]}, "method": {"name": "r²SCAN supercell at one k-point, searched from several starting structures in PBEsol, corrected for its size, and set against HSE06's band edges", "program": "VASP 6.6.1, with our DFT code for the band edges and the permittivity, and pydefect 0.10.1 for the correction", "known_error": "Seven anion vacancies' levels were 0.6 eV from measured ones on average; formation energies were 0.5 eV off for Schottky and Frenkel pairs, nearly all in halides, and a like calculation of neutral oxygen vacancies was 0.8 eV off."}, "notes": ["The remaining notes are on the crystal's structure and ground state.", "The gap in r²SCAN is typically 20 to 30% too narrow, by our tests."], "caution": "Some of these results are doubtful; see the notes after them.", "structure": {"cell": {"a": 6.97, "b": 9.227, "c": 9.112, "beta": 110.91}, "sites": [["Na", "4e", 0.2226, 0.0258, 0.3898], ["Na", "4e", 0.2417, 0.0676, 0.9761], ["Na", "4e", 0.2628, 0.7144, 0.1823], ["B", "4e", 0.226, 0.1715, 0.6821], ["P", "4e", 0.002, 0.7241, 0.3644], ["P", "4e", 0.4475, 0.0605, 0.732]], "relaxed_in": "r²SCAN", "starting_structure": "a measured one from the Crystallography Open Database"}, "values": {"host_band_gap_eV": 2.61, "stable_charges": [1, 0, -1], "further_charges_may_be_stable": true, "transition_levels": [{"charges": "+1/0", "above_valence_band_eV": 1.75, "below_conduction_band_eV": 0.86}, {"charges": "0/-1", "above_valence_band_eV": 2.3, "below_conduction_band_eV": 0.31}], "formation_energy_with_fermi_level_at_valence_band_top_eV": {"+1": 0.98, "0": 2.73, "-1": 5.03, "-2": 7.79, "-3": 11.14}, "formation_energy_with_fermi_level_in_mid_gap_eV": 2.28, "growth_for_these_energies": {"favours_the_defect": "most", "chemical_potentials_from_elements_at_0_K_eV": {"P": -0.71}, "in_equilibrium_with": ["the phases into which the crystal would decompose, in its place", "solid BP from the Materials Project", "solid B₆P from the Materials Project"]}, "opposite_growth": {"chemical_potentials_from_elements_at_0_K_eV": {"P": -0.64}, "in_equilibrium_with": ["the phases into which the crystal would decompose, in its place", "solid Na₃P from the Materials Project", "solid Na₅P₄ (structure by analogy)"], "adds_to_formation_energy_eV": 0.07}, "unpaired_electrons": {"+1": 0, "0": 1, "-1": 2}, "capture_of_a_carrier": {"charge_before": 0, "captures": "hole", "zero_phonon_line_eV": 1.75, "relaxation_energy_eV": 0.44, "mean_phonon_energy_meV": 55, "huang_rhys_factor": 8.0, "classical_barrier_to_nonradiative_capture_eV": 0.96, "emission_peak_if_radiative_eV": 1.31, "emission_width_at_300_K_eV": 0.42}}, "ground_state": {"method": "r²SCAN", "program": "our DFT code", "energy_above_hull_meV_per_atom": 6, "magnetic_order": "none"}, "notes_on_the_results": {"notes": ["Charges from +3 to −3 were calculated, in a supercell of 72 atoms whose images lie 11.6 Å apart. There, at one mean-value k-point, away from Γ, VASP relaxed 14 defect structures with PBEsol, and then, with r²SCAN, the best at each charge that the defect held. A relaxation stops, often at its first step in the second functional, once it is predicted to gain under 4 meV more in the first or 8 meV in the second, and that gain is counted. One that runs out of steps may have up to 50 meV left. The size correction (after Kumagai and Oba) uses a static permittivity of 7.0 to 12.3 by axis. Of two sites it is on the one that is lowest at a charge of +3, by 0.02 eV in PBEsol. Its other charges were started only there, and on another site its levels may differ.", "Aligned by the mean electrostatic potential, HSE06's valence-band top lies 0.24 eV below r²SCAN's, and its conduction-band bottom 0.06 eV above r²SCAN's, whose gap is 2.31 eV with the supercell's settings. Unless it is said below, a deep level stays put while those edges move, so its depth changes by that edge's shift.", "At a charge of +1, its nearest B (at first 1.77 Å away) moves about 0.45 Å inwards. At a charge of 0, with one unpaired electron and 57% of the atoms' spin on one B, its nearest B (at first 1.77 Å away) moves about 0.55 Å inwards. At a charge of −1, with two unpaired electrons and 47% of the atoms' spin on one B, its nearest B (at first 1.77 Å away) moves about 0.35 Å inwards.", "These energies put the crystal 6 meV per atom above its competing phases of other formulas, which is within the functional's error, so it is taken as level with them, which narrows the chemical potentials' range or fixes them.", "At a charge of 0 the defect can capture a hole from the valence-band top, which frees 1.75 eV. The atoms then move, by 2.4 amu^½ Å in mass-weighted distance, and give 0.44 eV to phonons, so the emission peaks at 1.31 eV. Of that relaxation, 0.19 eV is the correction for the cell's size, mostly for the ions' polarisation beyond it. The motion and its forces are only those within the cell. By the forces that set off that motion, the phonons' mean energy is 55 meV, and so the Huang–Rhys factor is 8.0. That makes the band 0.37 eV wide at half its height in the cold, and 0.42 eV at 300 K. The two states' parabolas cross 0.96 eV up, which is the classical barrier to capture without light. Any error in HSE06's gap passes into these energies. Stiff modes rule the phonons' mean energy, so the Huang–Rhys factor is a lower bound. In our tests in GaN, this method's emission peaks were 0.15 to 0.9 eV too low.", "A separate search, for the crystal's doping limits, found this defect lower, with a formation energy at the valence-band top of 4.82 eV at a charge of −1, though perhaps on another site. So a stable charge or a level may be missing or wrong here.", "At a charge of −3, where it isn't stable, the last carriers may be the band's own, which only so small a cell holds near the defect. The size correction reaches 1.7 eV, so the energy at a charge of −3 is less sure. By this method, the last electron at a charge of −1 is bound hardly more deeply, if at all, than one that traps itself in the perfect crystal, which gains perhaps 0.22 eV with its self-interaction avoided. So it may belong or pass to the host, and that charge may not be stable. Each charge's spin was chosen at a k-point that splits degenerate levels, and in PBEsol unless another came close there, so a higher one may be the true one. HSE06 often makes so wide a gap too narrow, by a few tenths of an eV or, in the widest, by over 2 eV, so levels may lie further from one edge or both than is given, and one just inside the true gap may be missed. The edges' error also passes into the formation energies of charged states, and of those with a shallow or localised carrier.", "The remaining notes are on the crystal's structure and ground state.", "An estimate puts this formula's other structure higher. It rests on a stored DFT result in our DFT code's r²SCAN+rVV10, shifted by a fit to the scale of our DFT code's r²SCAN. Only the shift depends on a structure that a learned potential relaxed."]}, "run_times": {"this_property": ["Our DFT code, r²SCAN single point (24 atoms, 20 k-points): 23 s on 4 vCPUs (AMD EPYC 7R43).", "Our DFT code, HSE06 single point with band energies (24 atoms, 20 k-points, bands at 4 k-points): 3.0 min on 32 vCPUs (Intel Xeon).", "Our DFT code, r²SCAN single point with band energies (24 atoms, 40 k-points, bands at 4 k-points): 9 s on 16 vCPUs (AMD EPYC).", "Our DFT code, r²SCAN DFPT Γ-point phonons, permittivity and Born charges with their ground state (24 atoms, 24 k-points, further k-points of its own for the field's response): 60 s on 16 vCPUs (AMD EPYC).", "pydefect, finite-size charge corrections, 17 runs: 2 to 3 s each on 4 vCPUs, summing to 36 s.", "Its runs, timed or not, include those on the perfect crystal, and any on an element, but not those behind its hull of competing phases."]}}